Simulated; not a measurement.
{"formula": "MnFe2Zn6", "space_group": "C2/m", "property": "Bader charges", "method": {"name": "r²SCAN, with Bader's analysis of the density", "program": "our DFT code", "known_error": "In our tests on over 100 crystals, our DFT code's and VASP's mean charges of an element differed by 0.01 e in the median, and by about 0.3 e at most, in perchlorates, where our DFT code's match a calculation with all the electrons."}, "notes": ["Sites are numbered by element in the order of the structure's list, and are given only where an element's atoms differ by 0.05 e or more.", "A Bader charge is not an oxidation state: in a salt it's usually smaller, and in an alloy it also counts how the atoms share the space.", "Our own script averages the atoms' charges, and gives any maximum of the density on a bond between two like atoms of a non-metal or metalloid to those atoms.", "Electrons between the atoms, as in an electride, count as an atom's unless the density has a maximum there.", "The remaining notes are on the crystal's structure and ground state.", "r²SCAN puts the magnetic metals Cr, Fe and Co too low in energy beside many of their compounds, so one that has been made can seem unstable, most of all where that element is among its competing phases.", "r²SCAN can give a metal moments that are too large, or that the real one lacks, and can choose the wrong order."], "structure": {"cell": {"a": 9.069, "b": 4.194, "c": 7.774, "beta": 125.24}, "sites": [["Mn", "2a", 0, 0, 0], ["Fe", "4i", 0.2239, 0, 0.9017], ["Zn", "4i", 0.1065, 0, 0.4401], ["Zn", "4i", 0.3334, 0, 0.3192], ["Zn", "4i", 0.4412, 0, 0.7815]], "relaxed_in": "r²SCAN", "starting_structure": "a calculated one from the Alexandria database"}, "values": {"mean_charges_e": {"Mn": 0.4, "Fe": 0.02, "Zn": -0.07}, "charges_of_unlike_sites_e": {"Zn1": -0.05, "Zn2": -0.07, "Zn3": -0.1}, "mean_basin_volumes_Å3": {"Mn": 12.2, "Fe": 12.9, "Zn": 13.8}}, "ground_state": {"method": "r²SCAN", "program": "our DFT code", "energy_above_hull_meV_per_atom": 60, "magnetic_order": "ferromagnetic"}, "run_times": {"this_property": ["Our DFT code, r²SCAN single point with Bader charges (9 atoms, 768 k-points, spin-polarised): 55 s on 16 vCPUs (AMD EPYC)."]}}